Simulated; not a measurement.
{"formula": "Pt2HfGa", "space_group": "P6_3/mmc", "property": "electric field gradients and quadrupole couplings", "method": {"name": "r²SCAN", "program": "dft", "known_error": "These runs use's own PAW data, which differ from the ground state's."}, "notes": ["The gradients are for atoms at rest. Vzz is the tensor's principal value of largest size. A coupling is the size of eQVzz/h, for the isotope's tabulated quadrupole moment Q (Stone, IAEA, INDC(NDS)-0833, 2021).", "Spin–orbit coupling is left out, which can move the gradients at and beside Pt and Hf. In our tests it moved some heavy elements' by next to nothing, and Bi's in Bi₂Se₃ by over half.", "We haven't compared a gradient at Pt with measurement, so the known error doesn't cover it."], "caution": "Some of these results are doubtful; see the notes after them.", "structure": {"cell": {"a": 4.273, "c": 8.605}, "sites": [["Pt", "4f", "1/3", "2/3", 0.5884], ["Hf", "2c", "1/3", "2/3", 0.25], ["Ga", "2a", 0, 0, 0]], "relaxed_in": "r²SCAN", "starting_structure": "a calculated one from the Alexandria database"}, "values": {"sites": {"Pt": {"Vzz_1e21_V_per_m2": -16.0, "asymmetry": 0.0, "Vzz_axis": "along c (towards a neighbouring Pt)"}, "Hf": {"Vzz_1e21_V_per_m2": -17.4, "asymmetry": 0.0, "isotope": "177Hf", "quadrupole_coupling_size_MHz": 1415, "highest_NQR_line_MHz": 303}, "Ga": {"Vzz_1e21_V_per_m2": 11.5, "asymmetry": 0.0, "isotope": "69Ga", "quadrupole_coupling_size_MHz": 47.4, "highest_NQR_line_MHz": 23.7}}}, "ground_state": {"method": "r²SCAN", "program": "dft", "energy_above_hull_meV_per_atom": 0, "magnetic_order": "none"}, "notes_on_the_results": {"notes": ["By Löwdin's projections in the DFT code, Pt's d orbitals hold 8.93 electrons, and dxy + dx²−y² − (dxz + dyz)/2 − dz² is −0.04, with z along the axis of Vzz. These counts move charge from anions to cations, so they compare only between sites with like neighbours, and to about 0.03 electron. A positive imbalance makes Vzz more positive, but uneven p orbitals, which aren't counted, often outweigh it.", "The gradient at Pt is what is left of large parts that cancel.", "At Hf and Ga, a coarser mesh of k-points may change the gradient by up to a quarter, or by 0.04 × 10²¹ V/m² where it is small."]}, "run_times": {"this_property": ["r²SCAN single point with electric field gradients (8 atoms, 3,610 k-points): 50 s on 4 vCPUs (Intel Xeon).", "r²SCAN single point with electric field gradients on a coarser k-mesh as a check (8 atoms, 1,800 k-points): 67 s on 4 vCPUs (Intel Xeon).", "r²SCAN single point (8 atoms, 864 k-points): 24 s on 4 vCPUs (AMD EPYC).", "Together these used 9.4 vCPU-minutes."]}}